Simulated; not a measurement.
{"what": "the O 1s and Si 2p XPS lines at a defect", "defect": "interstitial H", "place": "5.2 Å into the amorphous SiO₂ from interface 2, Si(110) under SiO₂", "stack": "SiO₂ on Si(110)", "series": ["XPS lines: interstitial H in a stack of SiO₂ on Si(110), by its depth at interface 2, Si(110) under SiO₂"], "model": "The clean cell has 231 atoms and is 10.9 × 11.5 Å in the plane. It repeats 19 Å of Si and 12 Å of amorphous SiO₂, with no vacuum. In the plane the Si has r²SCAN's lattice constant (a = 5.444 Å). The film is one small, fully bonded network of about 2.3 g/cm³, which stands in for the glass. The channel's atoms with one, two and three bonds to O number 10, 1 and 0 at interface 1, and 10, 0 and 0 at interface 2. The cell is one of 48 networks that were annealed by switching bonds under a model of springs, with six H atoms on chosen sorts of site. The learned potential PET-MAD relaxed the lowest, and r²SCAN chose among eight for a low energy, a clean gap, a small field in the channel and a usual density. The cell was aged until 47 anneals and pushes with PET-MAD proposed nothing that r²SCAN put 0.01 eV lower. r²SCAN then relaxed its atoms and its period. A real interface has many local structures, and this is only one.", "method": "XPS binding energies by ΔSCF in VASP 6.6.1, with plane waves to 420 eV and PAW potentials, in the screened hybrid HSE06, the meta-GGA r²SCAN and the GGA PBEsol, each self-consistent. A binding energy is the total energy with one core electron taken from one atom, less the ground state's, with the atoms held. The valence electrons relax about the hole. The hole is spherical and has no spin, and the other core electrons are frozen, so there are no multiplets, spin–orbit splittings, satellites or widths. The structures were relaxed beforehand in our DFT code's HSE06. The runs have the one k-point (¼, ¼, ¼). The electron leaves the cell, and the hole's periodic images are removed by this study's own solution of Komsa and Pasquarello's model, with the layers' calculated optical permittivities. That leaves a lone hole at its nearest interface, with the thick layer on each side going on for ever, and with any layer of under 8.5 Å between them as it is. No layer has free carriers. The defect has the lowest form that a search found near its site, from starts that were built by rule or proposed by learned potentials. It's named as it was built, and its bonds show what it became. Only a few of the added and near atoms have a hole. Most near ones were picked for a bond to an added atom or for the largest change of their potential in our DFT code, so they aren't typical. Each charge has the spin that a search for lower electronic states found in our DFT code, and keeps it with the hole. Of the charges that stayed at the defect, those given are up to three that HSE06 has lowest as the Fermi level crosses the gap of Si, with the one at its top, and the neutral one of a bare O vacancy. None under −4 was tried, and those over +4 only for some impurities and added protons. The defect's own images are removed by that model too, with static permittivities, and its cell is lined up with the clean stack at the far atoms. The PAW files are H, O and Si_GW. VASP's warning from BRMIX comes once, as a charged cell's run starts from neutral atoms' densities, and is harmless there. Where mixing didn't settle, a run went on by direct minimisation, and any error from FEXCP is that first try's.", "known_errors": "Against measurements, this study's HSE06 values (r²SCAN's at metals) were off on average by 0.32 eV (28.4%) in 55 shifts of atoms at interfaces or defects (with the right sign in 50 of the 51 of 0.3 eV or more), 0.33 eV (12.1%) in 16 shifts between layers (with the right sign in 16 of the 16 of 0.3 eV or more) and 0.42 eV (42% of a typical shift of 1 eV) in 38 lines counted from another element's or from a metal's Fermi level. Our marks are 25% with nine right signs in ten for each of the first two groups, and 0.5 eV for the third. By those, the first misses. Without GeO₂'s values, whose miss led us to change Ge's PAW file, the first group was 0.29 eV (26.6%) off, and the first misses. 49 more measured values have no calculated one. A measured peak's assignment to a bonding is itself often inferred, and some were measured on another shell, as Ga's and Ge's 3d. Of the shifts in the first two groups, O's 12 were 0.50 eV (32.1%) off; Si's 36 were 0.20 eV (10.8%) off. As a test of the frozen core, HSE06's shifts between gas molecules were set against all-electron ΔSCF in PySCF: O 1s was, on average over 15 shifts, 0.02 eV (1%) off; Si 2p was, on average over 5 shifts, 0.26 eV (12%) too large. In r²SCAN, a cell of twice the area moved six shifts in three clean stacks by up to 0.04 eV (4% of a shift of 1 eV), and a 4 × 4 mesh of k-points by up to 0.01. A shift between two layers includes this model's interface dipole. Its error can only be judged from the band offsets, which have the functional's own error too. In our DFT code's HSE06 its barrier for holes from Si into amorphous SiO₂, as a mean over its interfaces, is 0.91 eV (20%) under the median of 4 laboratories' measurements. Over this study's defects the size checks average 0.02, 0.03 and 0.07 eV at charges 0, ±1 and ±2 (about 9, 3 and 6% of the initial-state changes), though far-reaching forms have none. At ±3 and ±4, where few have one, the correction for the defect's images averages 0.4 eV (25%). No higher charge has one, so those are the least sure. ", "conventions": "A shift is positive where the binding energy is higher, and counts from a layer's mean line in the clean stack: O 1s from that of the amorphous SiO₂ and Si 2p from that of the Si. A mean line is that of the layer's regular inner atoms, with their mean initial state and the mean screening of up to three of them. A shift's initial-state part is that of the core's Kohn–Sham level in the ground state, and its final-state part is the rest, which comes from how the hole is screened. Each binding energy is calculated as a difference from the same line in a gas, and put on an absolute scale by the measured O 1s at 539.9 eV in H₂O (as given in Huang, J. Chem. Theory Comput., 20, 7990, 2024) and Si 2p at 107.3 eV in SiH₄ (as given in Ozaki, arXiv:1607.05544, 2016). A shift uses no measured value. The valence edge of Si is its bulk's, at the layer's middle in the clean stack, in each functional's own bands, and a crystal's includes spin–orbit coupling. Its distance from this cell's last filled level is our DFT code's, with r²SCAN's for PBEsol. A measurement from the Fermi level is higher by that level's height over the edge. An IAO charge is an atom's charge in our DFT code's intrinsic atomic orbitals, in HSE06, without the hole. Atoms keep their numbers in the clean stack. A depth counts from the plane that divides two layers, which an interface's own atoms can lie on either side of. Both interfaces are Si(110) under SiO₂. Added atoms follow the last. A change is an atom's binding energy with the defect, less its own in the clean stack. Places in Å count from the defect's centre, with z across the layers. A size check is what a cell of twice the area, relaxed again, would add to a line's initial-state part, going by the potential at that atom in our DFT code's HSE06. The values don't include it.", "mean_lines_of_the_clean_stack": [{"line": "Si 2p", "layer": "Si", "inner_atoms": 72, "of_which_a_hole_counts_in_the_mean": 1, "shift_eV": "the zero", "Si 2p binding energy from the valence edge of Si, eV": {"HSE06": 99.14, "r²SCAN": 99.28, "PBEsol": 99.59}, "standard_deviation_of_their_initial_state_shifts_in_PBEsol_eV": 0.04, "slope_of_the_layer's_initial_state_shifts_along_z_in_PBEsol_eV_per_nm": 0.02, "part of the line that is screening by the other layers, in the continuum model, eV": 0.02}, {"line": "Si 2p", "layer": "amorphous SiO₂", "inner_atoms": 17, "of_which_a_hole_counts_in_the_mean": 3, "shift_eV": {"HSE06": 3.9, "r²SCAN": 4.02, "PBEsol": 3.65}, "Si 2p binding energy from the valence edge of Si, eV": {"HSE06": 103.04, "r²SCAN": 103.3, "PBEsol": 103.24}, "standard_deviation_of_their_initial_state_shifts_in_PBEsol_eV": 0.13, "slope_of_the_layer's_initial_state_shifts_along_z_in_PBEsol_eV_per_nm": 0.04, "part of the line that is screening by the other layers, in the continuum model, eV": -0.26}, {"line": "O 1s", "layer": "amorphous SiO₂", "inner_atoms": 34, "of_which_a_hole_counts_in_the_mean": 3, "shift_eV": "the zero", "O 1s binding energy from the valence edge of Si, eV": {"HSE06": 532.06, "r²SCAN": 532.38, "PBEsol": 532.55}, "standard_deviation_of_their_initial_state_shifts_in_PBEsol_eV": 0.11, "slope_of_the_layer's_initial_state_shifts_along_z_in_PBEsol_eV_per_nm": 0.04, "part of the line that is screening by the other layers, in the continuum model, eV": -0.22}], "the_same_atoms_in_the_clean_stack": [{"atom": "O211", "place": "3.5 Å into the amorphous SiO₂ from interface 2", "bonds_angstrom": {"Si151": 1.611, "Si152": 1.612}, "bond_angles_degrees": [129], "iao_charge": -0.91, "O 1s shift, eV": {"HSE06": -0.11, "r²SCAN": -0.12, "PBEsol": -0.12}, "parts_of_PBEsol's_shift_eV": {"initial_state": 0.03, "final_state": -0.15}}, {"atom": "Si151", "place": "3.3 Å into the amorphous SiO₂ from interface 2", "bonds_angstrom": {"O162": 1.603, "O211": 1.611, "O196": 1.619, "O195": 1.621}, "iao_charge": 1.84, "Si 2p shift, eV": {"HSE06": 3.74, "r²SCAN": 3.86, "PBEsol": 3.49}, "parts_of_PBEsol's_shift_eV": {"initial_state": 1.3, "final_state": 2.19}}], "with_the_defect": [{"charge": "+1", "net_spin_moment_mu_B": 0, "Fermi levels at which our DFT code's HSE06 has it lowest of the charges that stayed at the defect, in eV over the valence edge of Si where that layer comes nearest, in a gap of 1.13 eV": [0.0, 1.13], "place": "4.3 Å into the amorphous SiO₂ from interface 2", "new_bonds_angstrom": {"O211–H232": 0.99}, "atoms_with_a_hole": [{"atom": "O211", "which": "bonded to the added H", "place": "3.5 Å into the amorphous SiO₂ from interface 2", "bonds_angstrom": {"H232": 0.989, "Si151": 1.741, "Si152": 1.746}, "bond_angles_degrees": [114, 116, 123], "iao_charge": -0.74, "O 1s shift, eV": {"HSE06": 3.8, "r²SCAN": 3.73, "PBEsol": 3.49}, "parts_of_PBEsol's_shift_eV": {"initial_state": 3.54, "final_state": -0.05}, "change_eV": {"HSE06": 3.91, "r²SCAN": 3.85, "PBEsol": 3.6}, "parts_of_PBEsol's_change_eV": {"initial_state": 3.51, "final_state": 0.09}, "size_check_eV": 0.05}, {"atom": "Si151", "which": "2.3 Å from the defect's centre", "place": "3.3 Å into the amorphous SiO₂ from interface 2", "bonds_angstrom": {"O162": 1.581, "O195": 1.591, "O196": 1.596, "O211": 1.741}, "iao_charge": 1.85, "Si 2p shift, eV": {"HSE06": 5.33, "r²SCAN": 5.4, "PBEsol": 4.93}, "parts_of_PBEsol's_shift_eV": {"initial_state": 2.78, "final_state": 2.15}, "change_eV": {"HSE06": 1.59, "r²SCAN": 1.55, "PBEsol": 1.44}, "parts_of_PBEsol's_change_eV": {"initial_state": 1.48, "final_state": -0.04}, "size_check_eV": 0.05}], "near_atoms_angstrom": {"H232": [0.0, 0.0, 0.0], "O211": [0.62, -0.26, 0.73], "O201": [-1.36, 0.84, -1.13], "Si152": [-0.16, -1.09, 2.05], "Si151": [2.02, 0.75, 0.93], "O213": [-1.09, 1.95, 1.21], "O212": [-1.69, -1.13, 1.6], "Si149": [-2.12, 1.8, -0.03], "O162": [2.55, 1.06, -0.53], "O195": [1.47, 2.04, 1.67], "Si138": [-1.37, 0.62, -2.79], "O192": [0.47, -2.55, 2.06], "O191": [0.0, 0.01, -3.34], "O216": [0.1, -0.27, 3.38], "Si148": [0.08, 2.88, 1.83], "O196": [2.97, -0.15, 1.84], "O167": [1.98, -1.42, -2.55]}, "PBEsol's initial-state changes of the near atoms' lines, with no hole, eV": {"O211 1s": 3.51, "O201 1s": 1.22, "Si152 2p": 1.39, "Si151 2p": 1.48, "O213 1s": 0.77, "O212 1s": 1.03, "Si149 2p": 0.75, "O162 1s": 1.04, "O195 1s": 0.98, "Si138 2p": 0.75, "O192 1s": 0.94, "O191 1s": 0.69, "O216 1s": 0.94, "Si148 2p": 0.65, "O196 1s": 1.09, "O167 1s": 0.54}}], "agreement_of_the_functionals_on_the_changes": {"margin": 0.1, "all methods": {"on_each_atom's_sign": {"agree": 2, "disagree": 0}, "on_each_pair's_order": {"agree": 1, "disagree": 0}}, "r²SCAN against HSE06": {"on_each_atom's_sign": {"agree": 2, "disagree": 0}, "on_each_pair's_order": {"agree": 1, "disagree": 0}, "mean_difference": -0.05, "mean_absolute_difference_as_percent_of_the_mean_size": 1.8, "mean_absolute_difference_in_changes_between_atoms_as_percent_of_their_mean_size": 0.9}, "PBEsol against HSE06": {"on_each_atom's_sign": {"agree": 2, "disagree": 0}, "on_each_pair's_order": {"agree": 1, "disagree": 0}, "mean_difference": -0.23, "mean_absolute_difference_as_percent_of_the_mean_size": 8.4, "mean_absolute_difference_in_changes_between_atoms_as_percent_of_their_mean_size": 6.9}}, "median minutes for one hole on 32 CPUs, with each functional starting from the last one's orbitals": {"PBEsol": 3.0, "r²SCAN": 3.9, "HSE06": 13.1}, "run_times": ["single points of the ground state in VASP, in PBEsol, then r²SCAN, then HSE06, 2 runs (231 to 232 atoms): 1,434 to 1,491 s each on 32 vCPUs (AMD EPYC).", "single points with a core hole in VASP, in PBEsol, then r²SCAN, then HSE06, 11 runs (231 to 232 atoms): 803 to 1,592 s each on 32 vCPUs (AMD EPYC, Intel Xeon)."]}